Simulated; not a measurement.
{"material": "amorphous SiO₂/largely crystalline HfO₂ with an oxide layer of 75% In and 25% Lu", "family": "dipole layers between amorphous silica and largely crystalline hafnia", "design": {"dopant": "In", "codopant": "Lu", "share": 25}, "added_cations_1e14_per_cm2": {"In": 5.44, "Lu": 1.81}, "method": "Learned potentials made this structure. NEP89 quenched the two films, and PET-MAD relaxed them, and then, with every mass set to 25 u, melted the middle of the stack at 5000 K, held it at 3200 K for 4.5 ps, cooled it to 1400 K in 9 ps and then to 100 K, and relaxed it. r²SCAN at 500 eV (PAW, Γ point, dipole correction) then relaxed it for up to 12 steps, towards 0.12 eV/Å. Atoms tagged 0 stayed where the potentials put them, and those tagged 2 moved as one body. The undoped stacks' and crystalline oxides' values were calculated beforehand in the DFT code, with the same PAW files. A threshold shift is the vacuum step of a blank, which is the same stack with a layer of HfO₂, less this stack's.", "check_against_measurements": "This method missed its check: for six elements, differences between mean shifts were 0.32 V off, where 0.25 was allowed and predicting no change gives 0.44. That supports a large change's direction, and not its size. The other quantities are unchecked. No measured shift was compared for In. No measured shift was compared for Lu.", "limits": "There is no silicon channel, gate metal or fixed charge, and the layer was put at the interface by hand. The potentials have no explicit long-range electrostatics. PET-MAD's energies favour large dipoles more than r²SCAN's do, so it probably exaggerates differences between layers. The slab's free faces can set its gap. The melt's height is fixed by an assumed volume for each oxide, which the added thickness mostly repeats.", "note": "This is one small glass. Its step scatters from glass to glass by 0.6 to 1.2 V, depending on the layer, so only the mean of many is a prediction. A state's shares are as the DFT code divides it among the atoms, and another division would give other shares.", "zero_of_the_shifts": "The blank only adds HfO₂ to HfO₂, which should shift nothing, yet its vacuum step lies 0.26 ± 0.05 V from that of the stack with no layer, for an unknown cause. So the zero of these shifts is unsure by about that much, and those from the blank were mostly more negative than the measured ones. This layer's mean shift is negative from the blank and positive from the stack with no layer, so the calculation doesn't show which way it moves a threshold.", "threshold_shift_of_all_cells_V": {"mean": -0.205, "standard_error": 0.072, "cells": 127, "mean_from_the_stack_with_no_layer": 0.057}, "r2SCAN": {"vacuum_step_hafnia_less_silica_eV": -0.023, "slab_gap_eV": 2.515, "highest_filled_state_shares": {"O": 0.95, "Si": 0.0, "Hf": 0.04, "In": 0.01, "Lu": 0.0}, "lowest_empty_state_shares": {"O": 0.55, "Si": 0.06, "Hf": 0.02, "In": 0.34, "Lu": 0.03}, "threshold_shift_V": -1.562, "largest_force_left_eV_per_angstrom": 0.09, "dopants": {"In": {"effective_coordination_number": 4.64, "oxygen_bond_angstrom": 2.123, "share_of_its_oxygens_on_Si": 0.48, "share_of_its_oxygens_on_Hf": 0.6}, "Lu": {"effective_coordination_number": 5.64, "oxygen_bond_angstrom": 2.213, "share_of_its_oxygens_on_Si": 0.67, "share_of_its_oxygens_on_Hf": 0.33}}, "Si_O_Si_bridges": 40, "oxygens_on_one_Si": 16, "O_O_bonds": 0}, "structure_from_the_learned_potentials": {"cell_angstrom": [10.5, 10.5, 29.0], "elements": "O O Si O O O O Si O O O Si O O O Si O Si Si O O O O O O O Si O Si Si O O O Si O O Si O Si O Si O O O O Si O O Si O Si O O O O Si O O Si O O Si Si O O Si Si O Si Si O O O Hf O Hf O Hf Hf Hf Hf Hf O O O O O Hf O O O O O O O Hf O Hf O Hf O Hf O O Hf O Hf O Hf O O O Hf O O O O Hf O O O O O Hf O Hf Hf O O O Hf O Hf O O O O Hf O Hf O O O O O In O O O In Lu O Lu O In O In O In O O In O O", "tags": "01110110011110011111010011011001010100000110011000001100011110110000110111122212122222121112121122212221112212111122212212121121121111112222212111111111111111111111", "positions_angstrom": [[8.967, 6.445, 8.267], [0.426, 9.148, 15.532], [1.186, 1.997, 10.983], [5.053, 6.918, 9.799], [9.405, 0.626, 8.153], [9.186, 4.509, 13.105], [9.402, 4.69, 10.426], [9.169, 3.607, 6.398], [5.308, 5.463, 5.44], [2.439, 5.939, 14.618], [1.928, 4.288, 17.971], [9.25, 3.706, 11.724], [2.932, 6.275, 11.934], [7.286, 8.563, 8.031], [1.901, 3.538, 7.68], [10.289, 8.13, 14.439], [8.938, 0.257, 10.808], [2.02, 4.351, 9.044], [9.863, 10.446, 9.544], [2.873, 9.409, 9.739], [4.008, 9.13, 7.52], [3.608, 4.802, 9.362], [6.119, 5.39, 7.872], [0.86, 5.498, 8.941], [6.5, 0.817, 10.48], [7.392, 0.436, 12.827], [3.455, 10.267, 8.516], [8.001, 2.703, 11.504], [2.388, 6.948, 13.352], [6.698, 5.622, 6.32], [3.082, 10.198, 5.358], [0.715, 0.756, 10.042], [2.336, 0.606, 7.692], [8.232, 10.255, 14.003], [7.866, 4.524, 5.973], [9.637, 6.853, 15.177], [9.377, 0.523, 6.526], [7.292, 7.122, 5.965], [1.704, 3.716, 6.078], [3.676, 7.601, 5.224], [1.979, 0.696, 6.097], [0.895, 7.6, 13.328], [6.28, 5.305, 11.398], [3.804, 6.419, 7.404], [4.608, 0.813, 9.038], [3.368, 0.879, 13.006], [4.709, 2.659, 11.105], [8.884, 2.026, 6.074], [8.414, 7.812, 8.942], [9.402, 3.874, 7.984], [4.685, 5.792, 8.595], [0.396, 0.261, 5.949], [1.667, 3.316, 10.193], [4.58, 1.132, 14.049], [2.661, 4.949, 5.515], [9.754, 5.168, 8.888], [0.123, 4.007, 5.716], [2.436, 1.639, 11.882], [7.738, 1.113, 11.415], [0.012, 2.608, 11.973], [7.686, 7.379, 10.325], [7.172, 8.71, 6.397], [3.212, 4.481, 14.667], [4.276, 0.079, 11.754], [8.358, 9.813, 6.028], [4.127, 9.036, 5.903], [3.829, 6.07, 5.822], [2.122, 2.226, 5.521], [6.326, 6.834, 10.986], [4.945, 1.174, 10.598], [5.762, 9.239, 5.731], [9.682, 8.824, 9.273], [0.384, 6.664, 19.405], [9.289, 4.922, 15.041], [3.709, 1.395, 16.726], [3.814, 9.36, 22.241], [0.312, 5.478, 23.721], [2.061, 1.523, 23.344], [7.404, 3.008, 18.092], [7.31, 4.116, 22.251], [5.395, 5.593, 19.603], [2.062, 6.775, 23.349], [9.052, 5.526, 21.769], [7.314, 7.923, 23.776], [9.05, 0.275, 21.758], [0.312, 7.921, 23.771], [3.899, 9.888, 20.061], [0.312, 4.112, 22.246], [7.282, 9.5, 20.162], [5.807, 9.952, 17.817], [2.23, 9.518, 18.028], [5.565, 8.245, 21.96], [7.241, 4.564, 20.034], [2.061, 5.525, 21.765], [8.692, 9.549, 17.816], [0.318, 2.91, 17.96], [7.309, 2.67, 23.773], [7.311, 9.361, 22.241], [9.058, 2.999, 21.957], [9.218, 5.605, 19.588], [9.061, 8.245, 21.957], [0.311, 9.36, 22.242], [7.306, 0.228, 23.715], [2.356, 1.999, 18.949], [7.181, 8.15, 17.474], [2.409, 3.351, 13.892], [9.058, 1.525, 23.343], [5.56, 2.999, 21.959], [1.862, 0.209, 19.615], [5.563, 5.527, 21.767], [0.042, 1.252, 19.144], [0.968, 1.354, 16.47], [5.371, 0.678, 15.926], [6.275, 7.132, 15.792], [3.813, 0.226, 23.714], [2.063, 2.996, 21.954], [0.312, 2.669, 23.766], [9.033, 10.482, 19.646], [5.559, 0.276, 21.755], [3.812, 7.92, 23.771], [7.641, 4.436, 15.867], [2.062, 8.246, 21.957], [3.502, 6.697, 19.216], [5.563, 6.774, 23.354], [7.621, 1.502, 19.492], [3.75, 3.054, 17.989], [5.56, 1.521, 23.344], [0.27, 9.514, 20.194], [5.626, 4.51, 17.925], [0.304, 0.228, 23.714], [5.799, 0.413, 19.65], [9.296, 0.873, 14.544], [1.921, 5.484, 19.595], [4.284, 9.276, 15.823], [5.252, 2.167, 18.994], [4.656, 4.801, 13.891], [7.309, 5.479, 23.731], [9.061, 6.776, 23.353], [3.809, 2.668, 23.773], [3.812, 4.112, 22.248], [2.059, 0.273, 21.761], [3.836, 4.31, 20.05], [3.812, 5.478, 23.723], [5.788, 7.416, 18.689], [2.092, 0.422, 13.935], [5.753, 5.071, 15.864], [3.415, 8.239, 13.423], [8.252, 6.813, 18.315], [3.817, 4.195, 16.138], [0.793, 2.137, 14.461], [2.339, 10.197, 16.007], [9.076, 8.911, 13.636], [3.789, 8.354, 11.217], [9.194, 4.206, 18.172], [5.392, 8.307, 14.317], [7.023, 9.808, 15.063], [4.426, 4.515, 11.828], [0.315, 4.149, 20.136], [9.687, 0.239, 16.503], [0.152, 3.71, 15.715], [6.408, 2.173, 16.546], [4.018, 8.523, 18.36], [8.983, 2.019, 17.271], [5.782, 7.88, 12.125]]}, "structure_after_r2SCAN": {"cell_angstrom": [10.5, 10.5, 29.0], "elements": "O O Si O O O O Si O O O Si O O O Si O Si Si O O O O O O O Si O Si Si O O O Si O O Si O Si O Si O O O O Si O O Si O Si O O O O Si O O Si O O Si Si O O Si Si O Si Si O O O Hf O Hf O Hf Hf Hf Hf Hf O O O O O Hf O O O O O O O Hf O Hf O Hf O Hf O O Hf O Hf O Hf O O O Hf O O O O Hf O O O O O Hf O Hf Hf O O O Hf O Hf O O O O Hf O Hf O O O O O In O O O In Lu O Lu O In O In O In O O In O O", "tags": "01110110011110011111010011011001010100000110011000001100011110110000110111122212122222121112121122212221112212111122212212121121121111112222212111111111111111111111", "positions_angstrom": [[8.967, 6.445, 8.267], [0.389, 8.918, 15.304], [1.221, 1.957, 10.924], [5.049, 6.936, 9.755], [9.405, 0.626, 8.153], [9.189, 4.406, 13.075], [9.416, 4.656, 10.416], [9.169, 3.607, 6.398], [5.308, 5.463, 5.44], [2.346, 5.715, 14.492], [1.899, 3.938, 17.788], [9.271, 3.631, 11.688], [2.887, 6.087, 11.812], [7.286, 8.563, 8.031], [1.901, 3.538, 7.68], [10.197, 7.903, 14.25], [8.997, 0.191, 10.808], [2.019, 4.352, 9.044], [9.893, 10.419, 9.52], [2.852, 9.384, 9.711], [4.008, 9.13, 7.52], [3.619, 4.778, 9.334], [6.119, 5.39, 7.872], [0.86, 5.498, 8.941], [6.564, 0.731, 10.371], [7.349, 0.331, 12.735], [3.455, 10.267, 8.516], [8.032, 2.622, 11.438], [2.3, 6.732, 13.228], [6.698, 5.622, 6.32], [3.082, 10.198, 5.358], [0.742, 0.736, 9.968], [2.336, 0.606, 7.692], [8.195, 10.06, 13.855], [7.866, 4.524, 5.973], [9.527, 6.678, 15.053], [9.377, 0.523, 6.526], [7.292, 7.122, 5.965], [1.704, 3.716, 6.078], [3.676, 7.601, 5.224], [1.979, 0.696, 6.097], [0.787, 7.33, 13.146], [6.255, 5.24, 11.266], [3.804, 6.419, 7.404], [4.608, 0.813, 9.038], [3.397, 0.805, 12.903], [4.825, 2.564, 11.135], [8.884, 2.026, 6.074], [8.414, 7.812, 8.942], [9.402, 3.874, 7.984], [4.685, 5.792, 8.595], [0.396, 0.261, 5.949], [1.683, 3.312, 10.182], [4.596, 1.06, 13.943], [2.661, 4.949, 5.515], [9.754, 5.168, 8.888], [0.123, 4.007, 5.716], [2.512, 1.55, 11.73], [7.762, 1.035, 11.361], [0.038, 2.531, 11.915], [7.676, 7.38, 10.316], [7.172, 8.71, 6.397], [3.159, 4.28, 14.56], [4.332, -0.029, 11.686], [8.358, 9.813, 6.028], [4.127, 9.036, 5.903], [3.829, 6.07, 5.822], [2.122, 2.226, 5.521], [6.315, 6.784, 10.937], [5.016, 1.093, 10.584], [5.762, 9.239, 5.731], [9.702, 8.802, 9.23], [0.351, 6.288, 19.253], [9.271, 4.718, 15.03], [3.663, 1.079, 16.562], [3.773, 8.946, 22.042], [0.271, 5.064, 23.522], [2.02, 1.109, 23.146], [7.362, 2.698, 17.985], [7.268, 3.702, 22.052], [5.349, 5.256, 19.435], [2.021, 6.361, 23.15], [9.011, 5.112, 21.571], [7.273, 7.51, 23.577], [9.008, -0.139, 21.559], [0.27, 7.507, 23.573], [3.852, 9.507, 19.868], [0.27, 3.698, 22.048], [7.251, 9.109, 19.94], [5.772, 9.63, 17.646], [2.193, 9.194, 17.808], [5.523, 7.831, 21.762], [7.209, 4.157, 19.836], [2.019, 5.111, 21.567], [8.674, 9.22, 17.618], [0.276, 2.612, 17.838], [7.268, 2.257, 23.575], [7.27, 8.948, 22.042], [9.017, 2.585, 21.759], [9.177, 5.266, 19.42], [9.02, 7.831, 21.758], [0.269, 8.947, 22.044], [7.265, -0.185, 23.517], [2.333, 1.654, 18.818], [7.137, 7.853, 17.385], [2.387, 3.139, 13.768], [9.016, 1.111, 23.145], [5.519, 2.585, 21.761], [1.818, -0.154, 19.425], [5.522, 5.114, 21.569], [0.015, 0.857, 18.907], [0.947, 1.079, 16.311], [5.352, 0.436, 15.766], [6.234, 6.865, 15.709], [3.772, -0.188, 23.515], [2.022, 2.582, 21.756], [0.271, 2.255, 23.568], [9.003, 10.117, 19.463], [5.518, -0.138, 21.557], [3.771, 7.506, 23.573], [7.596, 4.143, 15.695], [2.021, 7.832, 21.758], [3.448, 6.328, 18.999], [5.522, 6.361, 23.155], [7.585, 1.137, 19.336], [3.713, 2.708, 17.836], [5.518, 1.108, 23.145], [0.233, 9.138, 19.994], [5.597, 4.195, 17.773], [0.262, -0.186, 23.515], [5.767, 0.068, 19.476], [9.292, 0.639, 14.393], [1.892, 5.116, 19.419], [4.268, 9.048, 15.635], [5.221, 1.83, 18.851], [4.604, 4.67, 13.8], [7.267, 5.065, 23.533], [9.019, 6.362, 23.154], [3.767, 2.254, 23.575], [3.771, 3.698, 22.049], [2.018, -0.141, 21.562], [3.795, 3.956, 19.859], [3.77, 5.064, 23.524], [5.722, 7.088, 18.563], [2.112, 0.261, 13.753], [5.722, 4.788, 15.749], [3.307, 8.026, 13.346], [8.191, 6.495, 18.209], [3.767, 3.945, 16.012], [0.758, 1.927, 14.349], [2.307, 9.916, 15.801], [9.007, 8.706, 13.433], [3.735, 8.274, 11.186], [9.157, 3.941, 17.946], [5.376, 8.042, 14.228], [6.996, 9.59, 14.905], [4.413, 4.426, 11.748], [0.269, 3.736, 19.914], [9.665, -0.033, 16.356], [0.14, 3.47, 15.616], [6.333, 1.931, 16.425], [3.959, 8.175, 18.179], [8.927, 1.727, 17.123], [5.739, 7.775, 12.096]]}, "run_times": ["melt and quench of 2 cells with the learned potential PET-MAD, 64 runs (164 atoms): 2,206 to 5,253 s each on 4 vCPUs (AMD EPYC, Intel Xeon).", "r²SCAN relaxation, 128 runs (164 atoms): 121 to 874 s each on 16 vCPUs (AMD EPYC, Intel Xeon).", "HSE06 single point, 4 runs (164 atoms): 380 to 559 s each on 16 vCPUs (AMD EPYC)."]}